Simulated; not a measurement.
{"reaction": "[CrO₂F₃]⁻ + H₂O + 3 H⁺ + 3 e⁻ ⇌ [CrF₃(OH)(H₂O)₂]⁻", "what": "Reduction of Cr(VI) with 3 × fluoride, at a net charge of −1, to Cr(III), with a proton for each electron", "ligand": {"name": "fluoride", "as_a_neutral_molecule": "HF", "SMILES_without_its_movable_protons,_and_with_its_donors_numbered": "[F-:1]"}, "about": "An equilibrium in water at 25 °C and infinite dilution, of the sort that decides what wet etches, cleans and polishes dissolve and keep in solution. A complex here has one central atom, and is given in its lowest form found, with whatever number of bound waters that has. Ions and ligands are crossed to fill series, so many of these species would really precipitate, polymerise or react further, or form too slowly to be seen, and none of that is considered.", "series": ["Reduction of M(VI) with 3 × fluoride, at a net charge of −1, to M(III), with a proton for each electron", "Reduction of Cr(VI) with 3 × L, at a net charge of −1, to Cr(III), with a proton for each electron", "Reduction of Cr(VI) with n × fluoride, at a net charge of −1, to Cr(III), with a proton for each electron", "Reduction of Cr(VI) with 3 × fluoride, at a net charge of q, to Cr(III), with a proton for each electron"], "method": {"solvent": "There are two models of the water, both inside a continuum. The fuller one gives each solute 12 explicit outer waters, beyond any that are bound to its centre. The other has no outer waters. The continuum has no hydrogen bonds, and hydrates small or highly charged ions too weakly, so without outer waters a reaction that neutralises charge is often too favourable by many powers of ten.", "structures": "The learned potential OrbMol-v2, with a cheap continuum and corrections from DFT, searched the number of bound waters, the donors, the protons' places, the shape and the conformation. The lowest forms were then relaxed in B3LYP-D4 by PySCF, in C-PCM water with SMD's radii, with def2-SVP on H to F, def2-TZVP on heavier atoms (less the main groups' f functions), and diffuse functions on N, chalcogens and halogens. They were ranked by their free energy in ωB97M-V, the main method, less 8 kJ/mol for each bound water, which is our estimate of its gain from outer waters. The lowest was given outer waters, as were any close second and any likely form with one or two more bound waters, which may last only among outer ones. The lowest of those was then taken, by that method and the potential's vibrations, or by DFT's own where those were in doubt. It's used in every method. The model with no outer waters uses the form from which that cluster was begun, which needn't be its own lowest. Except under its clusters, a species is described below as it is with no outer waters.", "outer_waters": "The learned potential searched about 250 arrangements of the outer waters on that form, and B3LYP-D4 relaxed the whole of the likeliest cluster in which the solute keeps its protons and ligands. Its vibrations are from one-sided differences of DFT's forces, less the potential's estimate of their anharmonic error. A solute X has the chemical potential of X(H₂O)₁₂, less that of (H₂O)₁₂ at a twelfth of the liquid's concentration. One minimum so stands for the liquid's many arrangements. Bound waters may come off as it relaxes, which leaves more than 12 outer ones, and those further ones are subtracted at water's own chemical potential. The solute's conformation isn't searched again among the waters, so it may keep an inner hydrogen bond that they would really open. A free ligand, or an ion with only water's ligands, usually has the mean of two or three independent searches. Any CCSD(T) value with outer waters is ωB97M-V's, plus what CCSD(T) changes in the reaction without them, in which each proton is for this counted as H₃O⁺ less H₂O. There is none if a species has another form among the waters.", "free_energies": "All methods share the terms for nuclear motion: a rigid rotor with B3LYP-D4's unscaled harmonic vibrations, from differences of its forces, with Grimme's free-rotor entropy for modes under about 100 cm⁻¹. Small imaginary wavenumbers, which waters' nearly free turns often give, count as real. The terms include the spin's multiplicity and the symmetry number, which for a complex and its clusters is that of its donors on the nearest ideal polyhedron, halved if it's chiral and its ligand isn't. A linear complex has the whole molecule's, if that is larger. Other forms, conformers and orbital degeneracy aren't counted. Solutes are at 1 mol/L, and water is the pure liquid.", "stand_ins": "So it searched again, with a closed-shell element standing in for the centre, for the forms and outer waters of [CrO₂F₃]⁻, and for the forms and outer waters of [CrF₃(OH)(H₂O)₂]⁻. DFT relaxed both results with the real element, and the second was taken if it was clearly lower or a new form.", "energies": "Final energies are single points by PySCF, in the def2-TZVPD basis with density fitting, in SMD's continuum of water at 25 °C, with SMD18's radii for Br and I and at least 2 Å for each metal. Elements past Kr have def2's scalar-relativistic core potentials, and there is no other relativity, no spin–orbit coupling and no counterpoise correction. The second continuum is C-PCM, with 1.2 times the van der Waals radii (1.32 Å for H, and at least 2.4 Å for metals) and no surface tensions. The values in a vacuum are on the same structures. There most ions with two or more negative charges don't bind their last electrons, which only the basis holds in. Open shells are unrestricted. Several fillings of the centre's open shell were tried where its levels lie close.", "water": "With outer waters, a water molecule's chemical potential is the step from (H₂O)₁₂ to (H₂O)₁₃, by the means of about 16 searches of each. Without them, it's that of one molecule in the continuum, at 55.34 mol/L.", "electrons": "The electron is at the standard hydrogen electrode, with H₂ gas at 1 bar calculated in the same method.", "properties": "Charges, spins and Wiberg's bond orders are of ωB97M-V's orbitals in SMD, in intrinsic atomic orbitals that are built on the free atoms' Hartree–Fock orbitals. The frontier levels are that calculation's too, where the lowest empty one is often a diffuse state, and the dipole is about the centre of mass.", "tests": "Of 464 species that were searched again with twice the starts, 13 came out over 14 kJ/mol lower with outer waters, which is 2.5 powers of ten in a constant, and 13 as much higher. The largest fall was 25 kJ/mol. Of 925 searches of outer waters on ions that had several, 1 ended over 25 kJ/mol above their middle one, or the lower of two. Such a stray is left out, but wouldn't be noticed in a complex with a ligand, which nearly always has only one. In 189 reactions with no outer waters, ωB97M-V/def2-QZVPPD was 2.9 kJ/mol from the main method on average (4.2% of their free energies' mean size). In 189 reactions with no outer waters, ωB97M-V by Psi4 was 0.9 kJ/mol from the main method on average (1.3% of their free energies' mean size).", "runs": "The runs below include those on rival forms, whose warnings needn't apply to the forms that are used."}, "results": [{"model": "with 12 outer waters", "equation": "[CrO₂F₃]⁻ + H₂O + 3 H⁺ + 3 e⁻ ⇌ [CrF₃(OH)(H₂O)₂]⁻", "known_error": "Against 76 potentials that were measured, or follow from measured constants, ωB97M-V's values with 12 outer waters were 0.20 V off on average (34% of their mean size), with a mean error of +0.12. The other methods' average misses were: PBE0-D3(BJ) 0.19, r²SCAN-D4 0.31, CCSD(T) 0.08 (on 12). Between like-charged cases that differ only in the ion or the ligand, the 104 changes were off by 35% of their measured mean size, and 96% of the 83 of 0.2 V or more had the right sign. Within one oxidation state, the 46 changes were off by 14% of their measured mean size, and 100% of the 35 of 0.2 V or more had the right sign. The check of ωB97M-V, whose marks were 0.3 V, 50% and 85%, was passed. For the 6 with this case's charges, the mean error was +0.17, with a standard deviation of 0.39. For the 2 with this ion, the mean error was +0.54. Too few have this ligand to give an error for those.", "scatter": "Independent searches of one solute's outer waters scatter by about 6 kJ/mol, which here is a standard deviation of about 0.03 in the value.", "standard potential against the hydrogen electrode, in V": {"ωB97M-V": 1.99, "PBE0-D3(BJ)": 1.83, "r²SCAN-D4": 1.29}, "agreement": "The 3 methods agree in sign, and span 0.70, or 35% of ωB97M-V's value. They share the structures and the model of the water, whose errors aren't in that spread."}, {"model": "with no outer waters", "equation": "[CrO₂F₃]⁻ + H₂O + 3 H⁺ + 3 e⁻ ⇌ [CrF₃(OH)(H₂O)₂]⁻", "known_error": "Against 76 potentials that were measured, or follow from measured constants, ωB97M-V's values with no outer waters were 0.47 V off on average (83% of their mean size), with a mean error of +0.43. The other methods' average misses were: PBE0-D3(BJ) 0.36, r²SCAN-D4 0.27, LC-ωPBE-D3(BJ) 0.44, CCSD(T) 0.29 (on 12). Between like-charged cases that differ only in the ion or the ligand, the 104 changes were off by 29% of their measured mean size, and 99% of the 83 of 0.2 V or more had the right sign. Within one oxidation state, the 46 changes were off by 18% of their measured mean size, and 100% of the 35 of 0.2 V or more had the right sign. The check of ωB97M-V, whose marks were 0.3 V, 50% and 85%, was missed. For the 6 with this case's charges, the mean error was +0.29, with a standard deviation of 0.45. For the 2 with this ion, the mean error was +0.24. Too few have this ligand to give an error for those.", "standard potential against the hydrogen electrode, in V": {"ωB97M-V": 1.69, "PBE0-D3(BJ)": 1.52, "r²SCAN-D4": 0.96, "LC-ωPBE-D3(BJ)": 1.58}, "agreement": "The 4 methods agree in sign, and span 0.73, or 43% of ωB97M-V's value. They share the structures and the model of the water, whose errors aren't in that spread.", "in_another_continuum": {"ωB97M-V in C-PCM": 1.62}}], "change_per_unit_of_pH_V": -0.059, "free_energy's_parts_kJ_per_mol, with H₂ as the reductant": {"ωB97M-V energy in a vacuum": -421.9, "ωB97M-V SMD solvation": -168.4, "B3LYP-D4 nuclear motion, with spin and symmetry": 102.0, "total with no outer waters": -488.3, "ωB97M-V change to the model with outer waters": -87.5, "total with 12 outer waters": -575.8}, "species": [{"species": "[CrO₂F₃]⁻", "spin": "singlet", "coordination_number": 5, "shape": "trigonal bipyramidal", "opposite_each_other": ["F and F"], "bonds_to_the_centre": [{"donor": "F", "B3LYP-D4_lengths_Å": [1.818, 1.841, 1.841], "ωB97M-V_bond_orders": [0.53, 0.51, 0.51]}, {"donor": "O", "B3LYP-D4_lengths_Å": [1.565, 1.565], "ωB97M-V_bond_orders": [1.87, 1.87]}], "ωB97M-V_charges_e": {"Cr": 1.59, "F, on average": -0.59, "O, on average": -0.41}, "ωB97M-V_levels_eV": {"highest filled": -11.878, "lowest empty": -1.862}, "ωB97M-V_dipole_D": 1.71, "ωB97M-V_SMD_solvation_energy_kJ_per_mol": -221.3, "B3LYP-D4_zero_point_energy_kJ_per_mol": 34.2, "symmetry_number": 2, "searched": {"relaxations by the learned potential": 352, "constitutions ranked by DFT": 4, "forms that DFT began to relax": 10}, "B3LYP-D4_harmonic_wavenumbers_cm⁻¹": "85 255 310 314 325 373 393 449 525 609 1031 1051", "B3LYP-D4_atoms_Å": "Cr 0.000 0.000 0.000; F 1.827 -0.203 -0.103; F -1.720 0.555 -0.351; F 0.330 1.083 -1.422; O -0.007 0.456 1.497; O -0.320 -1.529 -0.094", "its_clusters_with_outer_waters": [{"hydrogen_bonds_given_to_the_outer_waters": 0, "hydrogen_bonds_taken_from_them": 4, "ωB97M-V_charge_on_them_e": -0.13, "B3LYP-D4_bonds_to_the_centre_Å": {"F": [1.799, 1.813, 1.899], "O": [1.56, 1.567]}, "ωB97M-V_chemical_potential_less_that_with_no_outer_waters_kJ_per_mol": 21.2}], "the_first_cluster's_B3LYP-D4_atoms_Å": "Cr 0.000 0.000 0.000; F 0.309 1.670 -0.851; F -0.778 -1.370 0.896; F -1.554 0.827 0.370; O 1.281 0.112 0.884; O 0.327 -0.793 -1.311; O 4.450 1.341 -0.801; H 3.979 0.563 -1.179; H 3.739 1.940 -0.472; O -0.028 5.623 -2.650; H -0.642 5.933 -1.968; H 0.838 5.443 -2.187; O 2.434 5.156 -1.675; H 2.774 4.637 -2.446; H 2.444 4.505 -0.938; O 5.636 2.518 -2.935; H 6.238 3.202 -2.606; H 5.251 2.097 -2.120; O 1.928 4.838 -5.893; H 1.674 5.715 -5.525; H 2.514 4.439 -5.211; O 3.222 -0.881 -1.962; H 2.267 -0.925 -1.781; H 3.579 -1.699 -1.583; O 0.915 7.173 -4.733; H 1.562 7.798 -4.372; H 0.530 6.721 -3.944; O 2.101 2.431 2.796; H 1.780 1.532 2.617; H 2.921 2.300 3.299; O -0.317 3.666 -4.641; H 0.404 4.024 -5.210; H -0.350 4.309 -3.899; O 2.442 3.035 0.104; H 1.644 2.574 -0.233; H 2.387 2.930 1.081; O 3.236 3.575 -3.780; H 4.128 3.219 -3.551; H 2.601 2.833 -3.629; O 1.238 1.703 -3.465; H 0.601 2.331 -3.885; H 0.943 1.643 -2.535"}, {"species": "[CrF₃(OH)(H₂O)₂]⁻", "spin": "quartet", "spins_tried": ["quartet"], "ωB97M-V_⟨S²⟩": 3.765, "coordination_number": 6, "shape": "octahedral", "opposite_each_other": ["F and F", "F and H₂O", "H₂O and OH"], "bonds_to_the_centre": [{"donor": "F", "B3LYP-D4_lengths_Å": [1.888, 1.905, 1.909], "ωB97M-V_bond_orders": [0.47, 0.42, 0.42]}, {"donor": "OH", "B3LYP-D4_lengths_Å": [1.911], "ωB97M-V_bond_orders": [0.58]}, {"donor": "H₂O", "B3LYP-D4_lengths_Å": [2.134, 2.149], "ωB97M-V_bond_orders": [0.23, 0.21]}], "ωB97M-V_charges_e": {"Cr": 1.58, "F, on average": -0.73, "H₂O, on average": 0.12, "OH": -0.64}, "ωB97M-V_spin_on_the_centre": 2.84, "most_positive_proton": {"on": "O", "ωB97M-V_charge_e": 0.43, "B3LYP-D4_bond_length_Å": 0.972}, "ωB97M-V_levels_eV": {"highest filled": -9.323, "lowest empty": 0.692}, "ωB97M-V_dipole_D": 14.38, "ωB97M-V_SMD_solvation_energy_kJ_per_mol": -420.5, "B3LYP-D4_zero_point_energy_kJ_per_mol": 177.6, "symmetry_number": 1, "searched": {"relaxations by the learned potential": 352, "constitutions ranked by DFT": 10, "forms that DFT began to relax": 20}, "B3LYP-D4_harmonic_wavenumbers_cm⁻¹": "57 84 131 152 161 165 180 208 214 238 244 258 299 320 441 451 483 493 505 545 606 632 750 1575 1585 3741 3747 3796 3814 3822", "B3LYP-D4_atoms_Å": "Cr 0.000 0.000 0.000; F 0.550 1.617 0.806; F -0.649 0.870 -1.570; F 0.779 -1.060 1.379; O 1.909 -0.104 -0.983; O -1.740 -0.001 0.791; O -0.464 -1.834 -0.986; H -1.701 -0.400 1.673; H -0.938 -1.671 -1.819; H 2.452 -0.859 -0.701; H 1.867 -0.160 -1.951; H 0.314 -2.362 -1.234", "its_clusters_with_outer_waters": [{"hydrogen_bonds_given_to_the_outer_waters": 5, "hydrogen_bonds_taken_from_them": 8, "ωB97M-V_charge_on_them_e": -0.22, "B3LYP-D4_bonds_to_the_centre_Å": {"F": [1.903, 1.927, 1.943], "OH": [1.939], "H₂O": [2.048, 2.079]}, "ωB97M-V_chemical_potential_less_that_with_no_outer_waters_kJ_per_mol": -57.3}], "the_first_cluster's_B3LYP-D4_atoms_Å": "Cr 0.000 0.000 0.000; F 0.532 1.308 1.311; F -0.720 1.357 -1.123; F 0.877 -1.384 1.044; O 1.805 0.327 -0.977; O -1.712 -0.281 0.866; O -0.449 -1.484 -1.339; H -1.870 0.400 1.546; H -1.140 -1.286 -2.029; H 2.492 -0.346 -0.776; H 1.774 0.422 -1.977; H -0.775 -2.323 -0.890; O -2.188 -2.599 2.075; H -2.047 -1.706 1.642; H -1.426 -2.661 2.690; O -2.496 -1.036 -3.028; H -3.090 -0.797 -2.264; H -2.854 -1.853 -3.406; O 2.560 -1.792 -4.600; H 2.306 -2.282 -3.775; H 2.006 -2.170 -5.299; O 0.272 -2.330 3.450; H 0.817 -3.120 3.586; H 0.562 -1.969 2.578; O -1.334 -3.715 -0.226; H -1.655 -3.416 0.669; H -0.592 -4.312 -0.046; O 3.204 -1.878 -0.062; H 3.986 -2.006 0.495; H 2.424 -1.834 0.541; O 3.053 0.859 2.189; H 3.372 0.147 1.615; H 2.135 1.021 1.876; O 1.813 -2.944 -2.257; H 1.017 -2.420 -2.027; H 2.451 -2.702 -1.554; O -0.975 1.208 -3.741; H -0.896 1.362 -2.768; H -1.538 0.409 -3.770; O -3.780 -0.287 -0.793; H -4.414 -0.925 -0.434; H -3.010 -0.285 -0.145; O -1.543 1.937 2.858; H -1.411 1.546 3.735; H -0.692 1.787 2.385; O 1.727 0.649 -3.607; H 0.766 0.780 -3.794; H 1.978 -0.201 -4.041"}], "run_times": ["a search by a learned potential (OrbMol-v2, with a cheap continuum), with single points and forces by B3LYP-D4 in C-PCM water in PySCF, 2 runs (9 to 12 atoms): 52 to 116 s each on 8 vCPUs (AMD EPYC, Intel Xeon).", "relaxation of the likeliest forms by B3LYP-D4 in C-PCM water, in PySCF, 3 runs (3 to 9 atoms): 17 to 120 s each on 4 vCPUs (AMD EPYC, Intel Xeon).", "a search by a learned potential (OrbMol-v2, with a cheap continuum and a closed-shell stand-in for the centre), with single points and forces by B3LYP-D4 in C-PCM water in PySCF, 2 runs (9 to 12 atoms): 51 to 158 s each on 8 vCPUs (AMD EPYC).", "a search by a learned potential (OrbMol-v2, with a cheap continuum), with single points by B3LYP-D4 in C-PCM water in PySCF (3 atoms): 18 s on 8 vCPUs (AMD EPYC).", "vibrations by B3LYP-D4 in C-PCM water, in PySCF, 3 runs (2 to 6 atoms): 5 to 65 s each on 4 vCPUs (AMD EPYC).", "def2-TZVPD single points in PySCF, in four functionals in SMD water, and in ωB97M-V also in C-PCM and a vacuum, 9 runs (2 to 12 atoms): 5 to 440 s each on 4 vCPUs (AMD EPYC, Intel Xeon).", "a search of outer waters by a learned potential (OrbMol-v2, with a cheap continuum), 2 runs (42 to 48 atoms): 608 to 1,140 s each on 32 vCPUs (AMD EPYC).", "relaxation with outer waters by B3LYP-D4 in C-PCM water, in PySCF, 4 runs (42 to 48 atoms): 874 to 1,911 s each on 16 vCPUs (AMD EPYC, Intel Xeon).", "a search of outer waters by a learned potential (OrbMol-v2, with a cheap continuum), with a closed-shell stand-in for the centre, 2 runs (42 to 48 atoms): 666 to 769 s each on 32 vCPUs (Intel Xeon).", "vibrations with outer waters by B3LYP-D4 in C-PCM water, in PySCF, 3 runs (42 to 48 atoms): 1,943 to 2,139 s each on 32 vCPUs (AMD EPYC, Intel Xeon).", "def2-TZVPD single points in PySCF, in three functionals in SMD water, 2 runs (42 to 48 atoms): 1,115 to 1,457 s each on 16 vCPUs (AMD EPYC, Intel Xeon).", "relaxation of the likeliest forms by B3LYP-D4 in C-PCM water, in PySCF, 3 runs (12 atoms): 86 to 701 s each on 8 vCPUs (AMD EPYC, Intel Xeon).", "vibrations by B3LYP-D4 in C-PCM water, in PySCF, 2 runs (12 atoms): 104 to 127 s each on 16 vCPUs (AMD EPYC).", "relaxation by B3LYP-D4 in C-PCM water, in PySCF (2 atoms): 17 s on 4 vCPUs (AMD EPYC)."]}